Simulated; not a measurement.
{"formula": "YbCo4P12", "space_group": "Im-3", "property": "magnetic moments under pressure", "method": {"name": "r²SCAN, from cells of slightly less and more volume with the shape and atoms relaxed, at 0 K", "program": "dft", "known_error": "In our tests of r²SCAN on three strongly magnetic metals, the net moment's fall with pressure was within 12% of the measured one in two of them, but three times too small in YFe₂, and in 29 crystals whose d ln m/d ln V was 1 or more, another meta-GGA found no magnetic order in half, and typically differed by a factor of two in the rest."}, "notes": ["The values leave out spin–orbit coupling.", "The remaining notes are on the crystal's structure and ground state.", "r²SCAN binds trivalent Yb too weakly, by about 0.6 eV for each Yb atom beyond its usual error, and divalent YbCl₂ by 0.4, in our tests against measurement. It also puts Yb's filled 4f levels too high, which narrows the gap of a compound of divalent Yb or closes it. r²SCAN puts the magnetic metals Cr, Fe and Co too low in energy beside many of their compounds, so one that has been made can seem unstable, most of all where that element is among its competing phases."], "caution": "The crystal's structure or ground state is in some doubt; see the notes after the results.", "values": {"log_moment_slope_with_log_volume": 15.9, "hydrostatic_bulk_modulus_GPa": 148}, "structure": {"cell": {"a": 7.757}, "sites": [["Yb", "2a", 0, 0, 0], ["Co", "8c", 0.25, 0.25, 0.25], ["P", "24g", 0, 0.1474, 0.3526]], "relaxed_in": "r²SCAN", "starting_structure": "a calculated one from the Materials Project"}, "ground_state": {"method": "r²SCAN", "program": "dft", "energy_above_hull_meV_per_atom": 69, "magnetic_order": "ferromagnetic", "kind_of_order_is_decided_in_this_method": false}, "notes_on_the_results": {"notes": ["With 2% less and more volume (steps of 0.02 in ln V), and the shape and atoms relaxed, in the same magnetic order, the pressure changes by +3.13 and −2.81 GPa, which is a bulk modulus of 148 GPa.", "The integral of the spin density's size, which is 0.07 μB per atom, changes by −31.16% when squeezed and by +32.57% when stretched, so d ln m/d ln V is 15.93. The net moment changes by −0.271 and +0.270 μB per formula unit.", "The remaining notes are on the crystal's structure and ground state.", "The magnetic order is undecided, since the lowest states are too close to rank with confidence. DFT often gives a metal weak moments that the real one lacks, so this one's may not be real."]}, "run_times": {"this_property": ["r²SCAN relaxation in a fixed cell, 3 runs (17 atoms, 8×8×8 k-mesh, spin-polarised, 3 steps): 64 to 98 s each on 16 vCPUs (AMD EPYC), summing to 4.3 min."]}}